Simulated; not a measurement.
{"formula": "Hf9Mo4B", "space_group": "P6_3/mmc", "property": "optical response and colour of a metal", "method": {"name": "r²SCAN", "program": "dft", "known_error": "In our tests on 21 metals, its reflectance near 633 nm missed the measured one by 4 percentage points in the median, but by 19 to 28 in copper, TiN and AuAl₂, and in an earlier test by 38 in VN."}, "notes": ["The spectrum is that of independent particles, without local fields or spin–orbit coupling. The free electrons' damping isn't calculated, but taken as 0.1 eV. The transitions between bands are smeared by 0.1 eV, and their lifetimes, which would smooth peaks and dips, are left out.", "A reflectance is a flat surface's at normal incidence, and the colour is that of its mirror reflection in daylight. They and ε are means over polarisations. The film is free-standing and has that mean ε, and the sunlight is AM1.5G. The sphere is far smaller than the wavelength, and a value for a range is a mean over photon energy.", "The lowest plasmon is taken as the first energy at which ε₁ rises through zero with an ε₂ under 2, or under 5 if that zero is sharp. The strongest peak of energy loss can lie far higher. Over 8 eV ε₁ often grazes zero, so the plasmon can be many eV wide, and another zero could have counted. Its energy hasn't been tested against measurement."], "structure": {"cell": {"a": 8.541, "c": 8.476}, "sites": [["Hf", "6h", 0.5404, 0.0808, 0.25], ["Hf", "12k", 0.2037, 0.4074, 0.0551], ["Mo", "2a", 0, 0, 0], ["Mo", "6h", 0.8895, 0.779, 0.25], ["B", "2c", "1/3", "2/3", 0.25]], "relaxed_in": "r²SCAN", "starting_structure": "a measured one from the Crystallography Open Database"}, "values": {"unscreened_plasma_energy_of_free_electrons_eV": 1.94, "least_unscreened_plasma_energy_over_polarisations_eV": 1.71, "polarisation_of_plasmon_and_onset": "along c", "lowest_plasmon_eV": 19.65, "interband_onset_eV": null, "reflectance_percent": {"450 nm": 56, "550 nm": 57, "633 nm": 56, "650 nm": 56}, "permittivity_at_633_nm": {"ε1": 3.8, "ε2": 27}, "interband_ε2": {"0.5 eV": 75, "0.75 eV": 52, "1 eV": 46, "1.25 eV": 35, "1.5 eV": 32, "2 eV": 26, "3 eV": 20, "5 eV": 9.0}, "colour_CIELAB": {"L*": 80, "a*": -1, "b*": 1, "C*": 1}, "sunlight_absorbed_by_an_opaque_piece_percent": 41, "daylight_through_a_10_nm_film_percent": 17, "width_of_hyperbolic_range_eV": 0.0, "absorption_of_a_small_sphere_in_water_um2_per_um3": {"400 to 700 nm": 11, "700 to 1350 nm": 3.9}, "mean_interband_ε2_from_800_to_2500_nm": 45}, "ground_state": {"method": "r²SCAN", "program": "dft", "energy_above_hull_meV_per_atom": 0, "magnetic_order": "none"}, "notes_on_the_results": {"notes": ["The free electrons' plasma energy is 1.94 eV (1.7 across c and 2.3 along c). The plasmon is given for light polarised along c, where the crystal conducts best. That polarisation's ε₁ first rises through zero at 0.68 eV, but with an ε₂ of 62 that is too damped to count as a plasmon. The lowest zero that is sharp, or has little loss, is the plasmon at 19.65 eV.", "For light polarised along c, the ε₂ of the transitions between bands is already over 1 at 0.3 eV, the lowest energy that is looked at, so no onset is given. A clear window, in which it stays under 1 just above the plasmon, is looked for only where the plasmon lies under 5 eV.", "At 633 nm, depending on the polarisation, it reflects 58% across c and 52% along c, a contrast of 5 points by the unrounded values.", "The absorption of a small sphere of it in water has no strong, clear peak between 0.5 and 5 eV, but rises to 59 μm² per μm³ by 5 eV. The sphere's plasmon needs ε₁ near −3.5 and a small ε₂.", "From 2.18 eV to 2.84 eV, ε₁ is negative for one polarisation and positive for another, and that is the widest of several such stretches. But to count as hyperbolic it has to be larger in size than ε₂ in both, and no such range is 0.05 eV wide. Within that stretch it comes nearest at 2.36 eV, where ε is −1.5 + 24i across c and 5.7 + 27i along c."]}, "run_times": {"this_property": ["r²SCAN single point with independent-particle optics (28 atoms, 5×5×5 k-mesh, 578 bands, k·p interpolation between the k-points): 2.2 min on 16 vCPUs (AMD EPYC)."]}}